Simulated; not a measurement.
{"formula": "LiPrSn2", "space_group": "Cmcm", "property": "electric field gradients and quadrupole couplings", "method": {"name": "r²SCAN", "program": "our DFT code", "known_error": "In our tests on 74 crystals, 83 quadrupole couplings of various elements lay typically 10% from the measured ones, and within 25% four times in five, though small ones can be far off."}, "notes": ["The gradients are for atoms at rest. Vzz is the tensor's principal value of largest size. A coupling is the size of eQVzz/h, for the isotope's tabulated quadrupole moment Q (Stone, IAEA, INDC(NDS)-0833, 2021). A site's number counts its element's sites in the structure's order.", "Spin–orbit coupling is left out, which can move the gradients at and beside Sn. In our tests it moved some heavy elements' by next to nothing, and Bi's in Bi₂Se₃ by over half.", "In our tests on five metals of lanthanides with 4f in the core, each relaxed in both codes, our DFT code's and VASP's gradients at atoms other than the lanthanide and Pt differed by up to a quarter, and small ones and their asymmetries by more.", "Any hyperfine field from the 4f moments of Pr is left out.", "The remaining notes are on the crystal's structure and ground state.", "A real form can lie above another if it is made at high pressure or temperature. DFT can also misrank two forms, as r²SCAN puts rutile above anatase, and hcp Co above bcc.", "Pr is calculated as trivalent, with its 4f electrons held in the core, so their moment and levels are left out. Its PAW file is pslibrary's, regenerated with an added f projector that was set by agreement with VASP.", "The ground state's values with spin–orbit coupling are our DFT code's without it, plus the changes that VASP finds in r²SCAN, since our DFT code can't add it with our PAW files that hold 4f electrons in the core."], "caution": "Some of these results are doubtful; see the notes after them.", "structure": {"cell": {"a": 4.542, "b": 19.247, "c": 4.502}, "sites": [["Li", "4c", 0, 0.1748, 0.25], ["Pr", "4c", 0, 0.3937, 0.25], ["Sn", "4c", 0, 0.0439, 0.25], ["Sn", "4c", 0, 0.7499, 0.25]], "relaxed_in": "r²SCAN", "starting_structure": "a calculated one from the Materials Project"}, "values": {"sites": {"Li": {"Vzz_1e21_V_per_m2": 0.04}, "Pr": {"Vzz_1e21_V_per_m2": null}, "Sn1": {"Vzz_1e21_V_per_m2": -9.41, "asymmetry": 0.91}, "Sn2": {"Vzz_1e21_V_per_m2": -21.0, "asymmetry": 0.09}}}, "ground_state": {"method": "r²SCAN", "program": "our DFT code", "energy_above_hull_meV_per_atom": 19, "magnetic_order_without_4f_moments": "none"}, "notes_on_the_results": {"notes": ["In 10²¹ V/m², Vzz comes out as −3.07 (asymmetry 0.37) at Pr. That isn't given as a value, since the 4f electrons are frozen as a round shell, which leaves out their own gradient.", "At Sn1 and Sn2, a coarser mesh of k-points may change the gradient by up to a quarter, or by 0.04 × 10²¹ V/m² where it is small.", "At Li the asymmetry comes out as 0.06, with Vzz along b (towards a neighbouring Sn), and 7Li's coupling and highest NQR line as 0.037 and 0.019 MHz. Only Vzz is given as a value, and it shows only that the gradient is near zero, since in a metal so small a one may be mostly the k-mesh's noise.", "Where the asymmetry is near 1, Vzz's sign and axis say little.", "The remaining notes are on the crystal's structure and ground state.", "Another structure of this formula, one built by analogy with a form of LiPrGe₂, in space group Pnma, lies 8 meV per atom below the crystal."]}, "run_times": {"this_property": ["Our DFT code, r²SCAN single point with electric field gradients, 2 runs (8 atoms): 16 s (1,944 k-points) and 18 s (1,008 k-points) on 16 vCPUs (AMD EPYC)."]}}